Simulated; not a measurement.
{"formula": "SrMg3Cu", "space_group": "Pm-3m", "property": "plasma frequency and Fermi velocity", "method": {"name": "r²SCAN", "program": "The DFT code and BoltzTraP2 26.3.1", "known_error": "In our tests on 28 metals, its plasma frequencies missed the measured ones by 13% in the median and were mostly too high, most of all in the magnets Fe and FeSn, at 1.7 and 2.6 times the measured."}, "notes": ["BoltzTraP2 interpolated the bands from 168 irreducible k-points. The sums over the Fermi surface are at 300 K, without spin–orbit coupling. The plasma frequency is Drude's, unscreened. All electrons are taken to have one mean free path λ, which isn't calculated. Correlations that make electrons heavier are left out.", "These are the figures of the magnetic order that is given, and can change much with that order.", "The remaining notes are on the crystal's structure and ground state.", "r²SCAN can give a metal moments that are too large, or that the real one lacks, and can choose the wrong order."], "values": {"plasma_frequency_eV": 4.49, "rms_fermi_velocity_1e5_m_per_s": 6.62, "resistivity_times_mean_free_path_1e-16_ohm_m2": 17.4, "spin_polarisation_of_current_percent": 35}, "structure": {"cell": {"a": 5.05}, "sites": [["Sr", "1a", 0, 0, 0], ["Mg", "3c", 0, 0.5, 0.5], ["Cu", "1b", 0.5, 0.5, 0.5]], "relaxed_in": "r²SCAN", "starting_structure": "a calculated one from the Alexandria database"}, "ground_state": {"method": "r²SCAN", "program": "dft", "energy_above_hull_meV_per_atom": 99, "magnetic_order": "ferromagnetic"}, "notes_on_the_results": {"notes": ["The mean plasma frequency is 3.68 eV for the majority spin and 2.57 eV for the minority spin, which add in squares. In these sums the two spins have 0.29 and 0.16 states per eV and atom, with root-mean-square velocities of 6.79 and 6.32 × 10⁵ m/s. With one relaxation time, the current's spin polarisation is 35%, in favour of the majority spin."]}, "run_times": {"this_property": ["r²SCAN single point with band energies, 2 runs (5 atoms, 686 k-points, spin-polarised): 33 s (bands at 35 k-points) and 37 s (bands at 70 k-points) on 4 vCPUs (Intel Xeon).", "r²SCAN single point with band energies, 3 runs (5 atoms, 686 k-points, spin-polarised): from 5 s (bands at 168 k-points) to 19 s (bands at 320 k-points) on 16 vCPUs, summing to 41 s.", "BoltzTraP2, band interpolation and Boltzmann transport, 3 runs (5 atoms, 10 bands): from 14 s (168 irreducible k-points) to 16 s (35 irreducible k-points) on 4 vCPUs (AMD EPYC), summing to 45 s.", "Together these used 19 vCPU-minutes."]}}